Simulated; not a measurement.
{"film": "Al3Sc", "face": "Al₃Sc(111)", "precursor": "Sc(Me-amd)3", "co_reactants": ["Al(CH3CH(CH2)CH3)3"], "abbreviations": {"CH3CH(CH2)CH3": "isobutyl, C4H9", "HMe-amd": "N,N'-dimethylacetamidine, C4H10N2", "Me-amd": "N,N'-dimethylacetamidinate, C4H9N2"}, "about": "A calculated cycle of thermal atomic layer deposition (ALD), in growth on one face of the film itself, so it says nothing of nucleation on another material. Its values are calculated, and use a measurement only where they say so. The precursor and the process may never have been tried, and volatility wasn't calculated. * marks an adsorbed species, (g) a gas and (s) a solid. Formulas show which atoms are joined, and no multiple bonds.", "caveat": "In rev-vdW-DF2's tests of this slab with Cl, CO and an adatom, a finer k-mesh than the energies' moved an energy of adsorption by up to 0.03 eV (2.3%), a wider cell (where the site was the same) by 0.04 eV (2.8%), and more held layers by 0.11 eV (7.6%), where the percentages are of those energies' mean size.", "series": ["Thermal ALD on Al₃Sc(111) with Al(CH3CH(CH2)CH3)3, in which the metal's precursor changes", "Thermal ALD on Al₃Sc(111) from Sc(Me-amd)3, in which the co-reactant changes", "Thermal ALD from Sc(Me-amd)3 and Al(CH3CH(CH2)CH3)3, in which the film or its face changes"], "conditions": "Sc(Me-amd)3 at 10 Pa for 2 s, then Al(CH3CH(CH2)CH3)3 at 100 Pa for 10 s, each followed by 5 s in vacuum.", "method": {"slab": "The slab was cut from the crystal at rev-vdW-DF2's lattice (a = 4.094 Å), and is 7.3 Å thick, with its lowest 50% of atoms held and Al and Sc outermost. In rev-vdW-DF2 it had the lowest surface energy of 9 endings of 5 low-index faces that aren't polar, each in its smallest cell, at chemical potentials midway between those of the film's equilibria with its two neighbouring solids.", "dft": "Plane-wave PAW DFT in our DFT code. Each adsorbed fragment and each step was calculated alone on a slab about 11 to 14 Å wide. Learned potentials proposed poses and paths, and rev-vdW-DF2 gave the structures and the adsorbates' harmonic vibrations. r²SCAN+rVV10, optB88-vdW and RPBE are single points on those. optB88-vdW is close kin to rev-vdW-DF2, so their agreement shows little. RPBE has no dispersion, and can leave a molecule unbound on those structures, which acts as a false barrier to its landing, so its kinetics means little for bulky precursors.", "network": "The steps were listed by rule: the loss of each ligand, the scissions of small fragments, chosen transfers of H and of ligands, and the ways to volatile products. A step outside that list may be faster. A metal complex or silane that any of our cycles doses is taken only in the pose in which it lands, even where a step makes it on the face. Some have a form that is lower by 0.2 to about 2 eV, so such a step can be far too slow. A larger ligand breaks down only by the one or two routes that a rough search with the learned potential PET-MAD found easiest, and takes H in one order. That choice matters: for one Ru precursor, adding other cycles' carbon fragments cut the growth 7 to 600 times, and the precursor's own deposition thousands of times. The co-reactant by itself runs on all this cycle's steps, which depend on the precursor's ligands, so its own deposit, and whether growth counts as self-limited, can differ greatly between cycles on one face.", "rates": "Harmonic transition-state theory, on the adsorbates' own modes less a saddle's lowest, with those under 50 cm⁻¹ raised to that, and ideal gases with their full entropy. There's no tunnelling, and equivalent paths count once. Diffusion and a molecule's landing in its adsorbed state are assumed to have no barrier. An atom joins or leaves a solid, with no barrier, as a bare adatom. On a flat face a lone one usually lies well above the solid, so the last ligand may leave more easily at a real step or island. A metal atom can also do so with one of the face's O, as at a kink, and in a further run with one halogen. Either can give etching, which may or may not be real. Where DFT's layers of a compound film's own elements, or of Al or Zn, gather into islands, atoms also pass straight between those and the solids, which can speed etching as well as growth, though a step's values are a lone adatom's. Other atoms first have to leave theirs.", "simulation": "Our own mean-field rate equations, with 15 sites a nm² and nothing fitted to measurements, ran from the clean face for up to 100 cycles. Residues can go on building up for thousands, so even a growth that isn't marked as still changing may later fall, or stop. By-products never return, one with a metal, Si or B but no C or H leaves no faster than its vapour pressure in that functional allows (where it isn't also a reactant, and the calculated solids and 100 Pa of O2 can make it up; RPBE's is often many powers of ten above the others', and can give false etching), and the face keeps its structure. In a cycle, residues stay on top and block the face, and a solid that their chemical potentials favour is only noted. The precursor was also run by itself, on the steps that all its cycles on this face share, and once more with its metal's carbides, nitrides, oxides and phosphides free to grow and one atomic layer of the film within reach. Any carbon of its own can also become graphite, with no barrier, in a third such run, and in no other. In those three its own O, and its N except on a nitride, are crowded as its other fragments are. No other solid has a surface of its own, so the model can miss the growth of an oxide that ends a real window. The cycles ended sooner only where they repeated exactly, or were very slow to integrate. Any others are marked as still changing if their deposit varied by over 5% plus 0.005 atoms a nm² in the last 30, unless they swing. A swing's mean can depend on the time steps. The metal and each calculated compound of the film's two elements can grow, with no barrier to nucleation or to mixing, though a bare metal atom reaches a compound only through its pure solid, and one atomic layer of the earlier film can react in each cycle, or in the whole of a reactant's run by itself. Many windows rest on that depth. Bare foreign adatoms that are under 1e-20 a site name no solid, unless the face also holds islands of them, or bare carbon chains.", "crowding": "A fragment's binding weakens as in DFT's layers of it, or of one with the same two or more atoms other than H, and steeply beyond the densest, which a small cell can make too sharp for a large ligand. Any other, and NH3, is raised by the layer's spreading pressure times its van der Waals footprint, and if it's volatile by at most its binding. Any attraction in DFT's layers is left out, unless single atoms gather into islands. A gas with a calculated vapour pressure counts as volatile above 1e-4 Pa, a sharp switch that can itself start or stop the growth. Only this cycle's own layers lend their curves, so another cycle on this face may crowd the same fragment differently. A molecule that may lie on top of the layer takes almost no room, so one that evaporates slowly can pile up past a layer. A metal complex's saddle is raised as its reactants are, and any other by the mean of its two sides. There are no hydrogen bonds between unlike species, so NH3 and H2O are hindered too much. In 5678 of our rev-vdW-DF2 calculations of a fragment or a saddle in a layer of another, made after this rule was chosen, the mean rise was 0.52 eV, and 0.80 eV by this rule, whose mean error was 0.50 eV (77% of the rises' mean size). 40% of those layers were of O, CO, Cl or F, and 75% on pure metals. A full layer can jam, since a step's products need their whole size in it, which can give a false lack of growth. Growth can be very sensitive to those sizes: making one residue 7% smaller cut one cycle's a hundredfold, and giving fragments that differ only in H their own sizes, in place of one, moved some onsets by over 200 K, in several functionals alike. The model also assumes that H crowds only H, that bare metal atoms crowd only each other, that a co-reactant's own O, N, halogen, Si, B, Al or Zn species crowd only each other (but for O beside a halide or oxide precursor), and that all the rest crowd each other. In DFT's layers those groups do crowd each other. The assumption stands in for a real layer's defects and for reactions on top of it, so the groups' amounts can add up to more than a real face holds. One further run has a single group. Where a layer was calculated in two cells, and its lone fragment binds more strongly in the wider one than in the narrower, that gain is left out, as is any smaller repulsion."}, "checks_against_measurements": ["This model missed our pass mark against published processes (70% of each outcome right, and temperatures within 50 K, better than guessing their median and 75% in order). So did an earlier version, whose cases guided its changes. It ran at its own doses, on flat faces, and is fitted to no case, but wasn't built blind to any. Growth counted, self-limited or not, at any temperature that the paper tried, unless one foreign solid stayed favoured. The figures are rev-vdW-DF2's. Its new cases are too few for a pass. Of 6 processes that grew the metal, it grew it in 3, but all of those are just old cases with one more dose. In 6 that grew an oxide or a nitride, it grew no metal, but nothing else either. For 7 precursors, its temperatures of decomposition were a mean 219 K from the published ones (42% of the absolute temperature; +162 K with its sign), or 120 K (23%; +40 K) if their carbon can become graphite, against 85 K for guessing their median. Many of the published ones are only upper bounds, and one is disputed. On the old cases, which are no test of the changes, it grew the metal in 19 of the 24 that did (RPBE in 4, and rev-vdW-DF2 in 2 if every adsorbate crowds every other), and wrongly in 3 of the 11 that didn't. It was off by 78 K (16%; +58 K) in 18 lowest reported temperatures of growth, against 47 K for guessing, and by 267 K (50%; +255 K) in 8 of decomposition, or 126 K (24%; +37 K) with graphite, against 86 K. Temperatures outside 50 to 650 °C count as those ends, and without graphite 9 of the 15 precursors didn't decompose below 650 °C. Most of the processes that grew the metal burn the ligands of Ru, Rh or Ir, and none confirms the model's growth from a chloride, or of a silicide or an aluminide.", "Against the tabulated enthalpies of 26 whole reactions of 12 precursors (halides, carbonyls and RuO₄), for each molecule of precursor, the mean absolute error was 1.57 eV (47% of the mean size) in rev-vdW-DF2, 1.59 (47%) in r²SCAN+rVV10, 1.94 (57%) in optB88-vdW and 1.76 (52%) in RPBE. Every one was too far uphill in every method, so the methods' spread doesn't show this error. VASP repeated three of them in all but RPBE, and was a further 0.05 to 0.36 eV uphill (2% to 13% of the error). In rev-vdW-DF2, 93 differences between them of over 0.3 eV (5.1 on average) were 15% off, and 95% had the right sign. So rev-vdW-DF2 missed our pass mark (0.5 eV and 15%). For 3 that burn two precursors' ligands, the mean absolute error was 5.53 eV (8.9% of the mean size) in rev-vdW-DF2, 4.46 (7.1%) in r²SCAN+rVV10, 5.67 (9.1%) in optB88-vdW and 4.88 (7.8%) in RPBE. So rev-vdW-DF2 missed our pass mark (the same).", "Against 15 barriers of small molecules on Ru, Rh, Ir and NiAl, derived from measurements (three are those of functionals that match molecular beams, one of them RPBE), the mean absolute error was 0.41 eV (46% of the mean size) in rev-vdW-DF2, 0.50 (55%) in r²SCAN+rVV10, 0.35 (39%) in optB88-vdW and 0.16 (18%) in RPBE. On average rev-vdW-DF2 put the 7 from the gas 0.56 eV (77%) too low, the 5 splittings on the surface 0.29 eV (31%) too low and the 3 recombinations 0.28 eV (22%) too high. In rev-vdW-DF2, 29 differences between them of over 0.2 eV (0.87 on average) were 58% off, and 86% had the right sign. So rev-vdW-DF2 missed our pass mark (0.2 eV and 25%, with differences under 50% off and 85% right in sign). RPBE met it. Trends between faces are barely tested. No measured case had a halogen, a precursor or a large ligand, or was on Mo or a silicide.", "Against 9 binding energies of H, O and small molecules on Ru, Rh and Ir, derived from measurements, the mean absolute error was 0.33 eV (29% of the mean size) in rev-vdW-DF2, 0.49 (43%) in r²SCAN+rVV10, 0.33 (29%) in optB88-vdW and 0.29 (25%) in RPBE. In rev-vdW-DF2, all of them were too strong. RPBE's error is mostly that of NH₃ and two alkanes, which it binds too weakly or not at all. In rev-vdW-DF2, 7 differences between them of over 0.2 eV (0.61 on average) were 25% off, and 100% had the right sign. So rev-vdW-DF2 missed our pass mark (0.2 eV and 25%, with differences under 50% off and 85% right in sign). Trends between faces are barely tested. No measured case had a halogen, a precursor or a large ligand, or was on Mo or a compound."], "this_network": {"fragments": 70, "steps": {"with a saddle": 105, "with no saddle on their lowest proposed path": 1}, "layers": 15}, "how_steps_are_given": "Each functional's list is the reaction energy and the barrier (electronic, in eV), and log10 of the rate constant per second at 200, 300 and 400 °C. All are for the bare face, and count from reactants that lie apart, so crowding changes them. A rate is the constant times each reactant's coverage, and a landing's is for one site at its dose's pressure. The bonds and the prefactor are rev-vdW-DF2's, and the prefactor goes with the electronic barrier at 300 °C. The lists of fastest steps rank only scissions, chosen transfers and desorption, and not additions or most other reverse steps, which may be faster.", "cycle": {"simulation": "rev-vdW-DF2's at 400 °C", "outcome": "the cycles deposit an excess of the co-reactant's metal, with solid AlN favoured; the co-reactant by itself, from the clean face, goes on depositing its own metal", "route": "A closed route for one unit of film, which doesn't run at any useful rate. It's pieced together from the commonest steps in any of that simulation's cycles, with a preference for taking up a co-reactant and for ordinary by-products.", "net": {"reaction": "Sc(Me-amd)3(g) + 3 Al(CH3CH(CH2)CH3)3(g) → Al3Sc(s) + 9/2 CH3CH(CH3)CH3(g) + 9/2 CH3C(CH2)CH3(g) + 3 CH3CHNCH3(g) + 3 HCN(g) + 3/2 H2(g)", "electronic energy, and free energy at 200, 300 and 400 °C with each gas at 1 bar, in eV": {"rev-vdW-DF2": [8.07, -1.8, -3.65, -5.47], "r²SCAN+rVV10": [8.96, -0.91, -2.76, -4.58], "optB88-vdW": [8.63, -1.25, -3.09, -4.92], "RPBE": [4.58, -5.29, -7.14, -8.97]}, "agreement": "The functionals agree on the sign at 300 °C, where they differ by up to 4.38 eV, or 105% of its mean size.", "by_other_methods": {"about": "Enthalpy at 298 K, partly from measurement. The gases and the solid's free atoms are in each method, in Gaussians, with rev-vdW-DF2's vibrations. The atoms condense by their elements' measured enthalpies of sublimation (CRC Handbook, 2000), and a compound forms from its elements in rev-vdW-DF2. It has no spin–orbit coupling, whose lowering of a heavy atom would put deposition further downhill. No rate or simulation uses it. Against the tabulated enthalpies of 12 reductions of gaseous halides and oxides by H₂, the mean absolute error was 0.46 eV (20% of the mean size) in ωB97M-V, 0.55 (23%) in ωB97M(2) and 0.35 (15%) in CCSD(T). So ωB97M-V missed our pass mark (0.5 eV and 15%). On the 26 reactions by which the slabs' methods were checked, the mean absolute error was 0.72 eV (21% of the mean size) in ωB97M-V, 0.85 (25%) in ωB97M(2) and 0.32 (9.4%) in CCSD(T). On the 3 that burn ligands, the mean absolute error was 1.68 eV (2.7% of the mean size) in ωB97M-V, 1.68 (2.7%) in ωB97M(2) and 0.32 (2.1%) in CCSD(T) (on the 1 that gave a value). No scored case had Rh or Ir.", "enthalpy_at_25_°C_eV": {"ωB97M-V": 7.67, "ωB97M(2)": 7.35}}}, "doses": [{"dose": "Sc(Me-amd)3", "sum": "Sc(Me-amd)3(g) + 3 Al* → Al3Sc(s) + 3 CH3CHNCH3(g) + 3 HCN(g) + 3/2 H2(g)", "steps": [{"step": "Sc(Me-amd)3(g) → Sc(Me-amd)3*", "rev-vdW-DF2": [-2.61, 0.0, 3.7, 3.6, 3.6], "r²SCAN+rVV10": [-2.73, 0.0, 3.7, 3.6, 3.6], "optB88-vdW": [-2.78, 0.0, 3.7, 3.6, 3.6], "RPBE": [0.24, 0.24, -9.2, -8.5, -8.0]}, {"step": "Sc(Me-amd)3* → Sc(Me-amd)2* + Me-amd*", "rev-vdW-DF2": [-0.33, 0.18, 10.2, 10.6, 10.8], "r²SCAN+rVV10": [-0.36, 0.21, 9.9, 10.3, 10.6], "optB88-vdW": [-0.28, 0.17, 10.3, 10.6, 10.8], "RPBE": [-0.38, 0.14, 10.6, 10.9, 11.1], "bonds_at_the_saddle": "Sc–N 2.79 Å", "log10_prefactor": 12.1}, {"step": "Sc(Me-amd)2* → Sc(CH3NC(CH3)NCH2)(Me-amd)* + H*", "rev-vdW-DF2": [-0.01, 0.93, 5.0, 6.4, 7.4], "r²SCAN+rVV10": [-0.04, 1.0, 4.2, 5.7, 6.8], "optB88-vdW": [0.01, 0.98, 4.3, 5.9, 6.9], "RPBE": [0.13, 1.08, 3.3, 5.0, 6.2], "bonds_at_the_saddle": "C–H 1.79 Å", "log10_prefactor": 14.5}, {"step": "Sc(CH3NC(CH3)NCH2)(Me-amd)* → Sc(Me-amd)* + CH3NC(CH3)NCH2*", "rev-vdW-DF2": [0.49, 0.91, 1.3, 2.9, 4.1], "r²SCAN+rVV10": [0.42, 0.91, 1.2, 2.9, 4.1], "optB88-vdW": [0.55, 0.92, 1.1, 2.8, 4.0], "RPBE": [0.59, 1.4, -3.9, -1.4, 0.4], "bonds_at_the_saddle": "Sc–N 3.19 Å", "log10_prefactor": 10.9}, {"step": "Sc(Me-amd)* → Sc(CH3NC(CH3)NCH2)* + H*", "rev-vdW-DF2": [0.07, 0.98, 3.4, 4.9, 6.0], "r²SCAN+rVV10": [0.07, 1.09, 2.2, 3.9, 5.2], "optB88-vdW": [0.08, 1.01, 3.1, 4.7, 5.8], "RPBE": [0.46, 1.22, 0.9, 2.8, 4.2], "bonds_at_the_saddle": "C–H 1.81 Å", "log10_prefactor": 13.5}, {"step": "Sc(CH3NC(CH3)NCH2)* → Sc* + CH3NC(CH3)NCH2*", "note": "Its lowest proposed path had no saddle. Any further barrier is the height of a pose on that path over the lowest one.", "rev-vdW-DF2": [0.83, 1.09, 0.9, 3.0, 4.4], "r²SCAN+rVV10": [0.89, 1.22, -0.5, 1.8, 3.5], "optB88-vdW": [0.84, 1.09, 0.9, 2.9, 4.4], "RPBE": [1.03, 1.3, -1.4, 1.1, 2.8], "log10_prefactor": 12.5}, {"step": "CH3NC(CH3)NCH2* → CH3CNCH3* + CH2N*", "times": "2", "rev-vdW-DF2": [-0.19, 0.81, 4.0, 5.4, 6.4], "r²SCAN+rVV10": [-0.13, 0.91, 3.0, 4.6, 5.7], "optB88-vdW": [-0.28, 0.73, 4.9, 6.1, 7.0], "RPBE": [-0.06, 1.08, 1.2, 3.1, 4.4], "bonds_at_the_saddle": "N–C 1.89 Å", "log10_prefactor": 12.5}, {"step": "Me-amd* → CH3CNCH3* + CH3N*", "rev-vdW-DF2": [-0.94, 0.32, 9.5, 10.0, 10.4], "r²SCAN+rVV10": [-1.03, 0.29, 9.8, 10.3, 10.7], "optB88-vdW": [-0.98, 0.33, 9.4, 9.9, 10.4], "RPBE": [-1.03, 0.35, 9.2, 9.8, 10.2], "bonds_at_the_saddle": "N–C 1.80 Å", "log10_prefactor": 12.9}, {"step": "CH3N* → CH2N* + H*", "rev-vdW-DF2": [0.66, 0.95, 4.4, 5.9, 7.0], "r²SCAN+rVV10": [0.74, 1.02, 3.7, 5.3, 6.4], "optB88-vdW": [0.65, 0.98, 4.1, 5.6, 6.7], "RPBE": [0.72, 1.02, 3.6, 5.3, 6.4], "bonds_at_the_saddle": "C–H 1.79 Å", "log10_prefactor": 14.2}, {"step": "CH2N* → HCN* + H*", "times": "3", "rev-vdW-DF2": [0.25, 1.0, 3.6, 5.1, 6.3], "r²SCAN+rVV10": [0.11, 1.0, 3.5, 5.1, 6.2], "optB88-vdW": [0.2, 1.02, 3.3, 4.9, 6.1], "RPBE": [0.44, 1.08, 2.7, 4.5, 5.7], "bonds_at_the_saddle": "C–H 1.59 Å", "log10_prefactor": 13.9}, {"step": "CH3CNCH3* + H* → CH3CHNCH3*", "times": "3", "rev-vdW-DF2": [0.04, 0.54, 7.0, 8.1, 8.8], "r²SCAN+rVV10": [0.05, 0.59, 6.5, 7.6, 8.4], "optB88-vdW": [0.05, 0.57, 6.7, 7.8, 8.5], "RPBE": [0.03, 0.56, 6.8, 7.9, 8.6], "bonds_at_the_saddle": "C–H 1.59 Å", "log10_prefactor": 12.8}, {"step": "CH3CHNCH3* → CH3CHNCH3(g)", "times": "3", "rev-vdW-DF2": [1.78, 1.78, -0.1, 3.0, 5.2], "r²SCAN+rVV10": [1.93, 1.93, -1.8, 1.7, 4.1], "optB88-vdW": [1.82, 1.82, -0.6, 2.7, 4.9], "RPBE": [0.61, 0.61, 12.3, 13.1, 13.1], "log10_prefactor": 18.7}, {"step": "HCN* → HCN(g)", "times": "3", "rev-vdW-DF2": [1.74, 1.74, -1.3, 1.8, 4.1], "r²SCAN+rVV10": [1.94, 1.94, -3.4, 0.1, 2.6], "optB88-vdW": [1.8, 1.8, -2.0, 1.3, 3.6], "RPBE": [0.9, 0.9, 7.7, 9.3, 10.4], "log10_prefactor": 17.1}, {"step": "2 H* → H2*", "times": "3/2", "note": "Its top is the highest of several saddles.", "rev-vdW-DF2": [0.59, 1.05, 2.3, 4.3, 5.6], "r²SCAN+rVV10": [0.71, 1.14, 1.3, 3.5, 4.9], "optB88-vdW": [0.6, 1.1, 1.8, 3.8, 5.2], "RPBE": [0.52, 1.03, 2.5, 4.4, 5.8], "bonds_at_the_saddle": "H–H 1.01 Å", "log10_prefactor": 13.5}, {"step": "H2* → H2(g)", "times": "3/2", "rev-vdW-DF2": [0.28, 0.28, 11.8, 12.1, 12.3], "r²SCAN+rVV10": [0.3, 0.3, 11.5, 11.9, 12.2], "optB88-vdW": [0.27, 0.27, 11.9, 12.2, 12.4], "RPBE": [0.09, 0.09, 13.0, 13.1, 13.1], "log10_prefactor": 14.6}, {"step": "Sc* → Sc(s)", "reaction_energy_eV": {"rev-vdW-DF2": -0.43, "r²SCAN+rVV10": -0.4, "optB88-vdW": -0.45, "RPBE": -0.41}}, {"step": "Sc(s) + Al* → ScAl(s)", "reaction_energy_eV": {"rev-vdW-DF2": -1.0, "r²SCAN+rVV10": -1.02, "optB88-vdW": -0.94, "RPBE": -0.97}}, {"step": "ScAl(s) + Al* → ScAl2(s)", "reaction_energy_eV": {"rev-vdW-DF2": -0.59, "r²SCAN+rVV10": -0.7, "optB88-vdW": -0.53, "RPBE": -0.67}}, {"step": "ScAl2(s) + Al* → Al3Sc(s)", "reaction_energy_eV": {"rev-vdW-DF2": -0.48, "r²SCAN+rVV10": -0.39, "optB88-vdW": -0.41, "RPBE": -0.42}}]}, {"dose": "Al(CH3CH(CH2)CH3)3", "sum": "3 Al(CH3CH(CH2)CH3)3(g) → 3 Al* + 9/2 CH3CH(CH3)CH3(g) + 9/2 CH3C(CH2)CH3(g)", "steps": [{"step": "Al(CH3CH(CH2)CH3)3(g) → Al(CH3CH(CH2)CH3)3*", "times": "3", "rev-vdW-DF2": [-1.57, 0.0, 4.8, 4.7, 4.7], "r²SCAN+rVV10": [-1.59, 0.0, 4.8, 4.7, 4.7], "optB88-vdW": [-1.68, 0.0, 4.8, 4.7, 4.7], "RPBE": [0.37, 0.37, -5.5, -4.7, -4.1]}, {"step": "Al(CH3CH(CH2)CH3)3* → Al(CH3CH(CH2)CH3)2* + CH3CH(CH2)CH3*", "times": "3", "rev-vdW-DF2": [-0.43, 0.26, 8.9, 9.4, 9.7], "r²SCAN+rVV10": [-0.48, 0.24, 9.1, 9.5, 9.8], "optB88-vdW": [-0.35, 0.3, 8.5, 9.0, 9.4], "RPBE": [-0.51, 0.31, 8.3, 8.9, 9.3], "bonds_at_the_saddle": "Al–C 2.71 Å", "log10_prefactor": 11.6}, {"step": "Al(CH3CH(CH2)CH3)2* → Al(CH3CH(CH2)CH3)* + CH3CH(CH2)CH3*", "times": "3", "rev-vdW-DF2": [0.1, 0.84, 4.5, 6.0, 7.0], "r²SCAN+rVV10": [0.0, 0.83, 4.5, 6.0, 7.1], "optB88-vdW": [0.16, 0.83, 4.6, 6.1, 7.1], "RPBE": [0.14, 0.84, 4.5, 6.0, 7.1], "bonds_at_the_saddle": "Al–C 3.18 Å", "log10_prefactor": 13.3}, {"step": "Al(CH3CH(CH2)CH3)* → Al* + CH3CH(CH2)CH3*", "times": "3", "rev-vdW-DF2": [0.27, 1.19, 0.8, 3.0, 4.5], "r²SCAN+rVV10": [0.3, 1.37, -1.0, 1.4, 3.2], "optB88-vdW": [0.32, 1.19, 0.8, 2.9, 4.5], "RPBE": [0.59, 1.35, -0.8, 1.6, 3.3], "bonds_at_the_saddle": "Al–C 3.03 Å", "log10_prefactor": 13.4}, {"step": "CH3CH(CH2)CH3* → CH3C(CH2)CH3* + H*", "times": "9/2", "rev-vdW-DF2": [0.19, 0.65, 7.8, 8.8, 9.5], "r²SCAN+rVV10": [0.21, 0.73, 7.0, 8.1, 8.9], "optB88-vdW": [0.13, 0.65, 7.8, 8.8, 9.5], "RPBE": [0.06, 0.7, 7.3, 8.4, 9.1], "bonds_at_the_saddle": "C–H 1.53 Å", "log10_prefactor": 14.5}, {"step": "CH3CH(CH2)CH3* + H* → CH3CH(CH3)CH3*", "times": "9/2", "rev-vdW-DF2": [-0.15, 1.15, 1.5, 3.6, 5.1], "r²SCAN+rVV10": [-0.09, 1.27, 0.2, 2.5, 4.2], "optB88-vdW": [-0.2, 1.18, 1.2, 3.4, 4.9], "RPBE": [-0.56, 1.09, 2.1, 4.1, 5.5], "bonds_at_the_saddle": "C–H 1.66 Å", "log10_prefactor": 13.7}, {"step": "CH3CH(CH3)CH3* → CH3CH(CH3)CH3(g)", "times": "9/2", "rev-vdW-DF2": [0.44, 0.44, 11.0, 11.7, 12.1], "r²SCAN+rVV10": [0.43, 0.43, 11.1, 11.7, 12.1], "optB88-vdW": [0.52, 0.52, 10.1, 10.9, 11.5], "RPBE": [-0.16, 0.0, 13.0, 13.1, 13.1], "log10_prefactor": 15.5}, {"step": "CH3C(CH2)CH3* → CH3C(CH2)CH3(g)", "times": "9/2", "rev-vdW-DF2": [0.63, 0.63, 9.8, 10.8, 11.5], "r²SCAN+rVV10": [0.67, 0.67, 9.4, 10.5, 11.2], "optB88-vdW": [0.69, 0.69, 9.2, 10.3, 11.1], "RPBE": [-0.06, 0.0, 13.0, 13.1, 13.1], "log10_prefactor": 16.4}]}]}, "competing_reactions": {"fastest_steps_of_each_reactant_and_ligand": {"Sc(Me-amd)3*": [{"step": "Sc(Me-amd)3* → Sc(Me-amd)2* + Me-amd*", "values": "as above"}, {"step": "Sc(Me-amd)3* → Sc(CH3NC(CH3)NCH2)(Me-amd)2* + H*", "rev-vdW-DF2": [-0.12, 0.92, 5.3, 6.7, 7.7], "r²SCAN+rVV10": [-0.19, 1.01, 4.3, 5.9, 7.0], "optB88-vdW": [-0.1, 0.97, 4.8, 6.3, 7.3], "RPBE": [0.09, 1.17, 2.7, 4.5, 5.8], "bonds_at_the_saddle": "C–H 1.72 Å", "log10_prefactor": 14.8}, {"step": "Sc(Me-amd)3* + H* → Sc(Me-amd)2* + HMe-amd*", "note": "Its top is the highest of several saddles.", "rev-vdW-DF2": [0.2, 1.28, 0.1, 2.4, 4.1], "r²SCAN+rVV10": [0.21, 1.37, -0.9, 1.6, 3.4], "optB88-vdW": [0.32, 1.36, -0.7, 1.8, 3.6], "RPBE": [-0.02, 1.25, 0.4, 2.7, 4.3], "bonds_at_the_saddle": "Sc–N 2.49 Å, N–H 1.25 Å", "log10_prefactor": 13.7}, {"step": "Sc(Me-amd)3* → Sc(Me-amd)3(g)", "rev-vdW-DF2": [2.61, 2.61, -4.5, 0.2, 3.4], "r²SCAN+rVV10": [2.73, 2.73, -5.7, -0.8, 2.6], "optB88-vdW": [2.78, 2.78, -6.3, -1.3, 2.1], "RPBE": [-0.24, 0.0, 13.0, 13.1, 13.1], "log10_prefactor": 23.1}], "Al(CH3CH(CH2)CH3)3*": [{"step": "Al(CH3CH(CH2)CH3)3* → Al(CH3CH(CH2)CH3)2* + CH3CH(CH2)CH3*", "values": "as above"}, {"step": "Al(CH3CH(CH2)CH3)3* → Al(CH3CH(CH2)CH3)3(g)", "rev-vdW-DF2": [1.57, 1.57, 2.6, 5.4, 7.4], "r²SCAN+rVV10": [1.59, 1.59, 2.4, 5.2, 7.2], "optB88-vdW": [1.68, 1.68, 1.4, 4.4, 6.5], "RPBE": [-0.37, 0.0, 13.0, 13.1, 13.1], "log10_prefactor": 19.2}], "Me-amd*": [{"step": "Me-amd* → CH3CNCH3* + CH3N*", "values": "as above"}, {"step": "Me-amd* → CH3NC(CH3)NCH2* + H*", "rev-vdW-DF2": [-0.08, 1.02, 3.5, 5.1, 6.3], "r²SCAN+rVV10": [-0.15, 1.08, 2.8, 4.6, 5.8], "optB88-vdW": [-0.05, 1.05, 3.2, 4.8, 6.0], "RPBE": [-0.25, 1.16, 2.0, 3.9, 5.2], "bonds_at_the_saddle": "C–H 1.93 Å", "log10_prefactor": 14.1}], "CH3CH(CH2)CH3*": [{"step": "CH3CH(CH2)CH3* → CH3C(CH2)CH3* + H*", "values": "as above"}]}, "the_precursor_alone": {"about": "One dose and purge of the precursor on the clean face at 400 °C, in rev-vdW-DF2's simulation.", "gases_given_off_less_taken_up_per_nm2": {"H2(g)": 10, "Sc(Me-amd)3(g)": -0.87, "CH3CHNCH3(g)": 0.34, "HCN(g)": 0.072, "CH3NCCH2(g)": 0.07, "C2H2(g)": 0.026, "C2H4(g)": 0.012}, "left_on_each_nm2": {"N*": 4.7, "C2*": 4.2, "C*": 0.7, "Al*": 0.12}, "one_of_its_routes": "2 Al3Sc(s) + Sc(Me-amd)3(g) → 3 ScAl2(s) + 3 CH3CHNCH3(g) + 3 H2(g) + 3/2 C2* + 3 N*", "steps": [{"step": "Sc(Me-amd)3(g) → Sc(Me-amd)3*", "values": "as above"}, {"step": "Sc(Me-amd)3* → Sc(Me-amd)2* + Me-amd*", "values": "as above"}, {"step": "Sc(Me-amd)2* → Sc(CH3NC(CH3)NCH2)(Me-amd)* + H*", "values": "as above"}, {"step": "Sc(CH3NC(CH3)NCH2)(Me-amd)* → Sc(Me-amd)* + CH3NC(CH3)NCH2*", "values": "as above"}, {"step": "Sc(Me-amd)* → Sc(CH3NC(CH3)NCH2)* + H*", "values": "as above"}, {"step": "Sc(CH3NC(CH3)NCH2)* → Sc* + CH3NC(CH3)NCH2*", "values": "as above"}, {"step": "CH3NC(CH3)NCH2* → CH3CNCH3* + CH2N*", "times": "2", "values": "as above"}, {"step": "Me-amd* → CH3CNCH3* + CH3N*", "values": "as above"}, {"step": "CH3N* → CH2N* + H*", "values": "as above"}, {"step": "CH2N* → HCN* + H*", "times": "3", "values": "as above"}, {"step": "HCN* → CH* + N*", "times": "3", "rev-vdW-DF2": [-0.53, 0.59, 7.3, 8.4, 9.1], "r²SCAN+rVV10": [-0.58, 0.62, 7.1, 8.2, 9.0], "optB88-vdW": [-0.65, 0.53, 8.0, 9.0, 9.6], "RPBE": [-0.47, 0.72, 6.0, 7.3, 8.2], "bonds_at_the_saddle": "C–N 2.14 Å", "log10_prefactor": 13.6}, {"step": "2 CH* → C2H2*", "times": "3/2", "rev-vdW-DF2": [-0.45, 0.61, 6.1, 7.3, 8.1], "r²SCAN+rVV10": [-0.24, 0.81, 3.9, 5.5, 6.5], "optB88-vdW": [-0.34, 0.67, 5.4, 6.7, 7.6], "RPBE": [-0.64, 0.54, 6.8, 7.9, 8.6], "bonds_at_the_saddle": "C–C 2.39 Å", "log10_prefactor": 12.6}, {"step": "C2H2* → CHC* + H*", "times": "3/2", "rev-vdW-DF2": [0.38, 1.45, -0.4, 2.0, 3.7], "r²SCAN+rVV10": [0.25, 1.52, -1.2, 1.4, 3.2], "optB88-vdW": [0.35, 1.47, -0.7, 1.8, 3.5], "RPBE": [0.59, 1.52, -1.3, 1.3, 3.1], "bonds_at_the_saddle": "C–H 1.57 Å", "log10_prefactor": 14.7}, {"step": "CHC* → C2* + H*", "times": "3/2", "rev-vdW-DF2": [-0.21, 0.88, 5.0, 6.4, 7.5], "r²SCAN+rVV10": [-0.19, 1.01, 3.7, 5.4, 6.5], "optB88-vdW": [-0.26, 0.89, 4.9, 6.4, 7.4], "RPBE": [-0.07, 0.99, 3.9, 5.5, 6.7], "bonds_at_the_saddle": "C–H 1.58 Å", "log10_prefactor": 14.2}, {"step": "CH3CNCH3* + H* → CH3CHNCH3*", "times": "3", "values": "as above"}, {"step": "CH3CHNCH3* → CH3CHNCH3(g)", "times": "3", "values": "as above"}, {"step": "2 H* → H2*", "times": "3", "values": "as above"}, {"step": "H2* → H2(g)", "times": "3", "values": "as above"}, {"step": "Sc* → Sc(s)", "values": "as above"}, {"step": "Al3Sc(s) → ScAl2(s) + Al*", "times": "2", "reaction_energy_eV": {"rev-vdW-DF2": 0.48, "r²SCAN+rVV10": 0.39, "optB88-vdW": 0.41, "RPBE": 0.42}}, {"step": "1/2 Sc(s) + Al* → 1/2 ScAl2(s)", "times": "2", "reaction_energy_eV": {"rev-vdW-DF2": -0.8, "r²SCAN+rVV10": -0.86, "optB88-vdW": -0.74, "RPBE": -0.82}}]}, "by_thermodynamics": {"about": "Each reactant's most favourable overall reaction by itself or with the film, whatever its rate, among the calculated solids and this network's gases, by rev-vdW-DF2's free energy at 300 °C.", "Sc(Me-amd)3": {"reaction": "16/3 Al3Sc(s) + Sc(Me-amd)3(g) → 4 Al4C3(s) + 1/3 ScH2(s) + 6 ScN(s) + 79/6 H2(g)", "electronic energy, and free energy at 200, 300 and 400 °C with each gas at 1 bar, in eV": {"rev-vdW-DF2": [-13.8, -22.53, -23.66, -24.84], "r²SCAN+rVV10": [-15.39, -24.12, -25.25, -26.43], "optB88-vdW": [-16.66, -25.39, -26.52, -27.7], "RPBE": [-6.73, -15.46, -16.6, -17.77]}, "agreement": "The functionals agree on the sign at 300 °C, where they differ by up to 9.92 eV, or 43% of its mean size."}, "Al(CH3CH(CH2)CH3)3": {"reaction": "5 Al3Sc(s) + Al(CH3CH(CH2)CH3)3(g) → 4 Al4C3(s) + 5 ScH2(s) + 17/2 H2(g)", "electronic energy, and free energy at 200, 300 and 400 °C with each gas at 1 bar, in eV": {"rev-vdW-DF2": [-2.2, -8.11, -8.73, -9.39], "r²SCAN+rVV10": [-3.0, -8.91, -9.53, -10.18], "optB88-vdW": [-4.45, -10.36, -10.99, -11.64], "RPBE": [3.6, -2.31, -2.93, -3.59]}, "agreement": "The functionals agree on the sign at 300 °C, where they differ by up to 8.06 eV, or 100% of its mean size."}}, "decomposition_in_the_gas": {"method": "Single points in Gaussian bases in our DFT code, on PBE0-D3(BJ) structures, for the single steps that a search with the learned potential OrbMol-v2 found likeliest. Saddles have transition-state theory's rates, and bonds that break without one a ceiling, from rejoining at every collision. The rates are for 10 Pa of the vapour in 100 Pa of N2, and are forward ones alone, so less is lost where the products rejoin. Surfaces, chains and routes of several steps aren't counted, and can be far faster. Against 5 measured rates of silanes' and aluminium alkyls' eliminations at high pressure, the rates were off by a mean factor of 18.1 in ωB97M-V, 19.8 in PBE0-D3(BJ) and 86.0 in r²SCAN-D4. As free-energy barriers, in ωB97M-V, 8 differences between them of over 0.2 eV (0.68 on average) were 29% off, and 100% had the right sign. So ωB97M-V missed our pass mark (tenfold, with differences under 50% off and 85% right in sign). No transition metal's rate was checked, nor the slowing at low pressure. These rates aren't in the simulation.", "Sc(Me-amd)3": {"fastest_at_400_°C": "Sc(Me-amd)3 → Sc(CH3NC(CH2)NCH3)(Me-amd) + HMe-amd", "log10 of a ceiling on the calculated channels' forward rate per second at 200, 300 and 400 °C": {"ωB97M-V": [-11.9, -6.5, -2.8], "PBE0-D3(BJ)": [-10.9, -5.7, -2.0], "r²SCAN-D4": [-10.8, -5.7, -2.0], "ωB97M(2)": [-12.3, -6.8, -3.0]}}, "Al(CH3CH(CH2)CH3)3": {"fastest_at_400_°C": "Al(CH3CH(CH2)CH3)3 → AlH(CH3CH(CH2)CH3)2 + CH3C(CH2)CH3", "doubts": ["Some of these results are doubtful; see the notes after them."], "log10 of the calculated channels' forward rate per second at 200, 300 and 400 °C": {"ωB97M-V": [1.4, 3.6, 5.1], "PBE0-D3(BJ)": [2.2, 4.3, 5.7], "r²SCAN-D4": [3.6, 5.4, 6.4], "ωB97M(2)": [1.1, 3.3, 4.9], "CCSD(T)": [1.1, 3.3, 4.9]}, "notes_on_the_results": {"doubts": ["This molecule is one of the check's. At 140 °C and high pressure, ωB97M-V's rate for single molecules is 280 times too fast."]}}}}, "simulated_growth": {"about": "Simulated every 25 °C. Growth is the metal's atoms a nm² in the last cycle, and counts from 0.15. It's unlimited, as in chemical vapour deposition, if it's over 30 or if a dose of the precursor by itself still deposits over a quarter as much after 200 to 1,900 s of it, on the shared steps, which lack any traps or routes that this cycle's add. That deposit may then still be changing, by tenfold or more. What one reactant deposits otherwise is named at about that share, and etching is a net loss of the metal. Such rates assume an endless supply of gas. Self-limited growth needn't be saturated, since the cycle may clear the residues that stop a reactant by itself. A window is where growth is self-limited, the metal's share of the deposit is within 9 at.% of the film's, the precursor doesn't go on depositing with its residues, and no foreign solid is named. One is named only if it's favoured at the end of every dose (in unlimited growth, of the precursor's), among the elements and the incomplete set of compounds, nearly all binary, that were calculated. The face also has to hold over one atom a nm² of each of its foreign elements, even if only in whole ligands, so a solid may be favoured within a window too. Of several, the one that gains most for each of its atoms is named, though another may be more stable. All four functionals put every checked deposition from a halide, a carbonyl or RuO4 too far uphill, by about half of its enthalpy's mean size, so a lack of growth, or etching, may be false even where they agree.", "doubt": "As the precursor lands, a ligand already lets go of much of its hold on the metal, so its binding includes that, and its first barriers aren't those of the whole molecule. Whether a search finds such a form is partly chance, and can make similar precursors' binding differ by over 2 eV. The precursor's carbon has no sink in the model's main runs, so any that stays shuts the face, and limits the growth by assumption. A lack of deposition by the precursor alone, or a window's upper end, is therefore no sign that it's stable. In the other limit, if its carbon can also become graphite with no barrier, which may be too easy, the precursor alone first goes on depositing at 625 °C in rev-vdW-DF2. Only bare C atoms and chains become graphite, so any other fragments can jam the face, and delay that by over 100 K. Near or below the simulated amounts of N*, DFT's layers rebuild the face or react, so their saturation is unsure, and a real face may go on reacting.", "rev-vdW-DF2": {"outcomes": {"50 °C": "no growth of Al3Sc, with solid ScN favoured", "75 °C": "no growth of Al3Sc, with solid AlN favoured", "100 °C": "no growth of Al3Sc, with solid AlN favoured; the co-reactant by itself, from the clean face, goes on depositing its own metal", "125 to 475 °C": "the cycles deposit an excess of the co-reactant's metal, with solid AlN favoured; the co-reactant by itself, from the clean face, goes on depositing its own metal", "500 to 650 °C": "the cycles deposit an excess of the co-reactant's metal, with solid C favoured; the co-reactant by itself, from the clean face, goes on depositing its own metal"}, "°C": [100, 150, 200, 250, 300, 350, 400], "Sc in a cycle": [0, 0, 0, 0.0068, 0, 0, 0], "Al in a cycle": [0.15, 8.6, 190, 3000, 28000, 160000, 540000], "Sc from the precursor alone, with no sink for its carbon": [0, 0.0089, 0, 0, 0, 0, 0], "Sc from the precursor alone, if its residues can form solids, and its carbon graphite, with no barrier": [0, 0.027, 0, 0, 0, 0, 0], "atoms from Al(CH3CH(CH2)CH3)3 alone, in one dose after a long exposure of the clean face": [0.16, 9.4, 210, 3100, 28000, 170000, 600000], "C left in broken ligands by its first dose": [7.1, 6.7, 7.8, 9.0, 9.0, 9.0, 9.0], "at_100_°C_where_the_cycles_give_no_growth": {"left_on_each_nm2": {"Al*": 14, "Al(CH3CH(CH2)CH3)*": 3.0, "CH3N*": 1.5, "Sc(CH3NC(CH3)NCH2)(Me-amd)*": 0.91}, "most_limiting_step": "Sc(CH3NC(CH3)NCH2)* → Sc* + CH3NC(CH3)NCH2*, in the dose and purge of Al(CH3CH(CH2)CH3)3. Its barrier on the bare face is 1.09 eV. Made ten times faster both ways, it raises the growth a few cycles later from 0.00017 to 0.00048, the most of 25 tried that pile up no residue. Over the last 20 of 200 more cycles the mean growth is 0.00046 with that haste, and 0.00016 without. It makes a bare adatom, which real growth may not need."}}, "r²SCAN+rVV10": {"outcomes": {"50 to 100 °C": "no growth of Al3Sc, with solid ScN favoured", "125 to 150 °C": "no growth of Al3Sc, with solid AlN favoured", "175 °C": "no growth of Al3Sc, with solid AlN favoured; the co-reactant by itself, from the clean face, goes on depositing its own metal", "200 to 500 °C": "the cycles deposit an excess of the co-reactant's metal, with solid AlN favoured; the co-reactant by itself, from the clean face, goes on depositing its own metal", "525 to 650 °C": "the cycles deposit an excess of the co-reactant's metal, with solid C favoured; the co-reactant by itself, from the clean face, goes on depositing its own metal"}, "°C": [100, 150, 200, 250, 300, 350, 400], "Sc in a cycle": [0, 0, 0, 0, 0, 0, 0], "Al in a cycle": [0, 0.0064, 3.9, 65, 810, 6600, 37000], "Sc from the precursor alone, with no sink for its carbon": [0, 0, 0.011, 0, 0, 0, 0], "Sc from the precursor alone, if its residues can form solids, and its carbon graphite, with no barrier": [0, 0, 0.01, 0, 0, 0, 0], "atoms from Al(CH3CH(CH2)CH3)3 alone, in one dose after a long exposure of the clean face": [0, 0.098, 4.1, 66, 820, 6900, 41000], "C left in broken ligands by its first dose": [7.2, 7.1, 6.7, 8.6, 8.8, 8.7, 8.7], "at_175_°C_where_the_cycles_give_no_growth": {"left_on_each_nm2": {"Al*": 14, "N*": 4.8, "C2*": 3.0, "Al(CH3CH(CH2)CH3)*": 3.0}, "most_limiting_step": "None was found within a few cycles, but making C2* → 2 C* ten times faster both ways helps later. Over the last 20 of 200 more cycles the mean growth is 0.00022 with that haste, and 0.00011 without. No other step was followed so long."}}, "optB88-vdW": {"outcomes": {"50 °C": "no growth of Al3Sc, with solid ScN favoured", "75 °C": "no growth of Al3Sc, with solid AlN favoured", "100 °C": "no growth of Al3Sc, with solid AlN favoured; the co-reactant by itself, from the clean face, goes on depositing its own metal", "125 to 525 °C": "the cycles deposit an excess of the co-reactant's metal, with solid AlN favoured; the co-reactant by itself, from the clean face, goes on depositing its own metal", "550 to 650 °C": "the cycles deposit an excess of the co-reactant's metal, with solid C favoured; the co-reactant by itself, from the clean face, goes on depositing its own metal"}, "°C": [100, 150, 200, 250, 300, 350, 400], "Sc in a cycle": [0, 0, 0, 0, 0, 0, 0], "Al in a cycle": [0.11, 7.0, 160, 1600, 7000, 24000, 78000], "Sc from the precursor alone, with no sink for its carbon": [0, 0.0079, 0, 0, 0, 0, 0], "Sc from the precursor alone, if its residues can form solids, and its carbon graphite, with no barrier": [0, 0.019, 0, 0, 0, 0, 0], "atoms from Al(CH3CH(CH2)CH3)3 alone, in one dose after a long exposure of the clean face": [0.15, 9.1, 200, 2900, 26000, 170000, 660000], "still_changing_in_the_last_cycle": "100 and 275 to 425 °C", "C left in broken ligands by its first dose": [7.0, 6.8, 7.8, 9.2, 9.0, 9.0, 9.0], "at_100_°C_where_the_cycles_give_no_growth": {"left_on_each_nm2": {"Al*": 14, "Al(CH3CH(CH2)CH3)*": 3.1, "CH3N*": 1.6, "H*": 1.2}, "most_limiting_step": "Sc(CH3NC(CH3)NCH2)* → Sc* + CH3NC(CH3)NCH2*, in the dose and purge of Al(CH3CH(CH2)CH3)3. Its barrier on the bare face is 1.09 eV. Made ten times faster both ways, it raises the growth a few cycles later from 0.00018 to 0.00043, the most of 23 tried that pile up no residue. Over the last 20 of 200 more cycles the mean growth is 0.00044 with that haste, and 0.00019 without. It makes a bare adatom, which real growth may not need."}}, "RPBE": {"outcomes": {"50 to 650 °C": "no growth of Al3Sc"}, "°C": [100, 150, 200, 250, 300, 350, 400], "Sc in a cycle": [0, 0, 0, 0, 0, 0, 0], "Al in a cycle": [0, 0, 0, 0, 0, 0, 0], "Sc from the precursor alone, with no sink for its carbon": [0, 0, 0, 0, 0, 0, 0], "Sc from the precursor alone, if its residues can form solids, and its carbon graphite, with no barrier": [0, 0, 0, 0, 0, 0, 0], "C left in broken ligands by its first dose": [0, 0, 0, 0, 0, 0, 0], "at_400_°C_where_the_cycles_give_no_growth": {"left_on_each_nm2": {"Al*": 0.71}}}, "rev-vdW-DF2, if every adsorbate crowds every other": {"50 to 100 °C": "no growth of Al3Sc, with solid AlN favoured", "125 to 200 °C": "no growth of Al3Sc, with solid AlN favoured; the co-reactant by itself, from the clean face, goes on depositing its own metal", "225 °C": "no growth of Al3Sc, with solid ScN favoured; the co-reactant by itself, from the clean face, goes on depositing its own metal", "250 to 275 °C": "no growth of Al3Sc, with solid AlN favoured; the co-reactant by itself, from the clean face, goes on depositing its own metal", "300 °C": "no growth of Al3Sc, with solid C favoured; the co-reactant by itself, from the clean face, goes on depositing its own metal", "325 to 450 °C": "no growth of Al3Sc, with solid ScN favoured; the co-reactant by itself, from the clean face, goes on depositing its own metal", "475 °C": "no growth of Al3Sc, with solid C favoured; the co-reactant by itself, from the clean face, goes on depositing its own metal", "500 to 600 °C": "no growth of Al3Sc, with solid AlN favoured; the co-reactant by itself, from the clean face, goes on depositing its own metal", "625 to 650 °C": "no growth of Al3Sc, with solid C favoured; the co-reactant by itself, from the clean face, goes on depositing its own metal"}}, "one_simulated_cycle": {"about": "Cycle 100 of rev-vdW-DF2's simulation at 400 °C, on each nm². Only the largest amounts are given.", "doses": [{"dose": "Sc(Me-amd)3", "gases_given_off_less_taken_up": {"H2(g)": 0.043}, "left_after_its_purge": {"Al*": 14, "N*": 6.9, "C2*": 2.9, "C*": 0.81}, "change_in_solids": {}}, {"dose": "Al(CH3CH(CH2)CH3)3", "gases_given_off_less_taken_up": {"CH3C(CH2)CH3(g)": 1600000, "H2(g)": 810000, "Al(CH3CH(CH2)CH3)3(g)": -540000, "C2H4(g)": 71, "CH3CH(CH3)CH3(g)": 14, "CH3CCH(g)": 13, "C2H2(g)": 2.8}, "left_after_its_purge": {"Al*": 14, "N*": 6.9, "C2*": 2.8, "C*": 0.95}, "change_in_solids": {"Al(s)": 540000}}], "atoms_still_piling_up_in_each_cycle": {"N": 0.017}}, "simulated_window_up_to_400_°C": {"rev-vdW-DF2": "none", "r²SCAN+rVV10": "none", "optB88-vdW": "none", "RPBE": "none", "agreement": "No functional has one.", "rev-vdW-DF2, if every adsorbate crowds every other": "none"}}